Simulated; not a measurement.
{"formula": "TaON", "space_group": "P2_1/c", "property": "point defect", "of": {"defect": "Ta vacancy"}, "method": {"name": "HSE06 supercell at one k-point, with the atoms relaxed from where r²SCAN left them after a search in PBEsol, and corrected for its size, with r²SCAN's changes of energy in a larger supercell of 192 atoms", "program": "VASP 6.6.1, with our DFT code for the band gap and the permittivities, and pydefect 0.10.1 for the correction", "known_error": "This sort of defect wasn't checked systematically, but donors' levels deeper than 0.1 eV were 0.3 eV from measured ones on average, and anion vacancies' 0.5 eV; those tests had no larger supercell and no relaxation in the hybrid."}, "notes": ["Charges from +3 to −5 were calculated, in a supercell of 96 atoms whose images lie 10.4 Å apart. There, at one mean-value k-point, away from Γ, VASP relaxed 88 defect structures with PBEsol, and then, with r²SCAN, the best at each charge that the defect held. A relaxation stops, often at its first step in the second functional, once it is predicted to gain under 4 meV more in the first or 8 meV in the second, and that gain is counted. One that runs out of steps may have up to 50 meV left. The size correction (after Kumagai and Oba) uses a static permittivity of 19 to 33 by axis.", "In such a compound of Ta, HSE06's gap may be too wide as well as too narrow, and the levels' depths err with it.", "The remaining notes are on the crystal's structure and ground state.", "The gap in r²SCAN is typically 20 to 30% too narrow, by our tests."], "caution": "Some of these results are doubtful; see the notes after them.", "structure": {"cell": {"a": 4.972, "b": 5.035, "c": 5.186, "beta": 99.64}, "sites": [["Ta", "4e", 0.207, 0.0453, 0.2839], ["O", "4e", 0.4378, 0.1742, 0.653], ["N", "4e", 0.0557, 0.744, 0.5211]], "relaxed_in": "r²SCAN", "starting_structure": "a measured one from the Crystallography Open Database"}, "values": {"host_band_gap_eV": 3.15, "stable_charges": [3, 1, -5], "further_charges_may_be_stable": true, "transition_levels": [{"charges": "+3/+1", "above_valence_band_eV": 1.42, "below_conduction_band_eV": 1.73}, {"charges": "+1/-5", "above_valence_band_eV": 2.07, "below_conduction_band_eV": 1.08}]}, "ground_state": {"method": "r²SCAN", "program": "our DFT code", "energy_above_hull_meV_per_atom": 0, "magnetic_order": "none"}, "notes_on_the_results": {"notes": ["VASP then relaxed the perfect cell and nine of the defect's structures in HSE06, on the same lattice. The perfect cell's atoms moved by up to 0.01 Å, which gained 0.03 eV, and the defect's structures were given the same moves beforehand. The valence-band top is the perfect cell's highest level, moved by r²SCAN's step from its k-point to the true top. The gap of 3.15 eV is HSE06's by our DFT code on r²SCAN's structure, plus the 0.03 eV by which relaxing widened it at the cell's k-point. These values leave out spin–orbit coupling, which hardly changes the ground state's gap.", "With r²SCAN, VASP also relaxed the states that are stable or nearly so in a larger supercell, of 192 atoms whose images lie 13.1 Å apart, and corrected them likewise. That changed their energies by −0.28 eV at +3, +0.14 eV at +2, +0.13 eV at +1, +0.07 eV at 0, +0.06 eV at −1, +0.04 eV at −2, +0.14 eV at −3, +0.14 eV at −4 and +0.18 eV at −5. HSE06 wasn't run in that cell, and its energies at those charges are given the same changes. A still larger cell might move a level by up to as much again, either way.", "As the Fermi level rises through the gap, the defect's charge goes from +3 to +1, then −5. (+3/+1) lies 1.42 eV above the valence-band top and 1.73 eV below the conduction-band bottom. It takes more than one electron at once (negative U), and there the charge +2 lies 0.88 eV higher. (+1/−5) lies 2.07 eV above the valence-band top and 1.08 eV below the conduction-band bottom. It takes more than one electron at once (negative U), and there the charge 0 lies 0.30 eV higher, −1 lies 0.27 eV higher, −2 lies 0.16 eV higher, −3 lies 0.63 eV higher and −4 lies 0.08 eV higher.", "Counting from the valence-band top, the study from r²SCAN's energies, in HSE06's gap of 3.12 eV on r²SCAN's structure, has (+3/+1) at 1.39 eV; (+1/−4) at 1.96 eV; (−4/−5) at 2.03 eV.", "At a charge of −5, its 3 nearest O (at first 2.01 to 2.16 Å away) move about 0.15 Å outwards, and its 4 nearest N (at first 2.05 to 2.17 Å away) move about 0.2 Å outwards. At a charge of +1, one N atom nearby moves 1.9 Å, and then has 2 N at 1.25 to 1.35 Å. At a charge of +3, one N atom nearby moves 2.1 Å, into the empty site, and then has 3 N at 1.28 to 1.34 Å.", "At a charge of −1 it can rearrange, but the best such structure that was found misses being stable by 0.27 eV where it comes nearest: one N atom nearby moves 1.1 Å, and then has 1 N at 1.23 Å.", "The defect's own relaxation in HSE06 gained 0.05 eV at +3, 0.05 eV at +2, 0.03 eV at +1, 0.03 eV at 0, 0.04 eV at −1, 0.03 eV at −2, 0.05 eV at −3, 0.04 eV at −4 and 0.02 eV at −5.", "The following capture's numbers are only for information, and aren't settled, since one of its two states isn't counted as stable. At a charge of −5 the defect can capture a hole from the valence-band top, which frees 1.99 eV. The atoms then move, by 1.9 amu^½ Å in mass-weighted distance, and give 0.53 eV to phonons, so the emission peaks at 1.45 eV. Of that relaxation, 0.14 eV is the correction for the cell's size, mostly for the ions' polarisation beyond it. The motion and its forces are only those within the cell. By the forces that set off that motion, the phonons' mean energy is 58 meV, and so the Huang–Rhys factor is 9.2. That makes the band 0.42 eV wide at half its height in the cold, and 0.46 eV at 300 K. The two states' parabolas cross 0.99 eV up, which is the classical barrier to capture without light. Any error in HSE06's gap passes into these energies. This capture is at the level (−4/−5), 1.99 eV above the valence-band top and 1.17 eV below the conduction-band bottom. That isn't among the levels above, since the state at a charge of −4 misses being stable by 0.08 eV where it comes nearest. In that state, with one unpaired electron and 52% of the atoms' spin on one N, its 3 nearest O (at first 2.01 to 2.16 Å away) move about 0.15 Å outwards, and its 4 nearest N (at first 2.05 to 2.17 Å away) move about 0.15 Å outwards.", "At a charge of −3 or above, the vacancy's holes can bond the anions around it in many ways. So further starting structures brought those anions together, or moved one towards the empty site. The most promising new structures, if any, were also relaxed in r²SCAN, and count where it finds them clearly lower. A still lower one isn't ruled out. At a charge of −5 the correction for the cell's size is 2.7 eV. It takes the charge as a point, and hasn't been tested here at so high a charge, so what rests on that state is less sure than usual.", "At a charge of +3 it has in effect become N on Ta's site beside a vacancy of N. No barrier to that change was calculated, so a plain vacancy may persist, with other levels. Only the nearest neighbours are listed, so longer bonds may be left out.", "The remaining notes are on the crystal's structure and ground state.", "Only estimates put some other structures of this formula higher, so one may still be lower. They rest partly on a stored DFT result in ABINIT's r²SCAN, shifted by a fit to the scale of our DFT code's r²SCAN, and partly on a structure that a learned potential relaxed, and DFT didn't."]}, "run_times": {"this_property": ["Our DFT code, r²SCAN single point (12 atoms, 80 k-points): 8 s on 4 vCPUs (AMD EPYC).", "Our DFT code, HSE06 single point with band energies (12 atoms, 80 k-points, bands at 5 k-points): 49 s on 16 vCPUs (AMD EPYC).", "Our DFT code, r²SCAN single point with band energies (12 atoms, 160 k-points, bands at 4 k-points): 14 s on 4 vCPUs (AMD EPYC).", "Our DFT code, r²SCAN DFPT Γ-point phonons, permittivity and Born charges with their ground state (12 atoms, 120 k-points, further k-points of its own for the field's response): 18 s on 16 vCPUs (AMD EPYC).", "pydefect, finite-size charge corrections, 119 runs: 2 to 3 s each on 4 vCPUs, summing to 5.5 min.", "Its runs, timed or not, include those on the perfect crystal, and the semilocal search for the defect's structures."]}}